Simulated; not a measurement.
{"formula": "RbMnBi", "space_group": "P4/nmm", "property": "band gap", "method": {"name": "HSE06, without phonons or spin–orbit coupling", "program": "dft", "known_error": "In our tests on 44 magnetic insulators of 3d metals, HSE06 missed the measured gap, mostly an edge of absorption, by 0.7 eV on average, and was usually too wide."}, "notes": ["Whether the gap is direct is judged in the zone of the magnetic cell, which is twice as large as the crystal's primitive cell and folds its bands.", "Spin–orbit coupling, which is left out, may narrow or close this gap.", "In our tests on 266 insulators with bismuth, it took 0.45 eV off the gap in the median, and up to 1.7.", "HSE06 with spin–orbit coupling isn't set up here for magnets.", "The remaining notes are on the crystal's structure and ground state.", "The ground state's two gaps alone don't show whether spin–orbit coupling has inverted the bands.", "r²SCAN+rVV10 can choose the wrong magnetic order, or give one to a crystal that really has none."], "structure": {"origin_choice": 2, "cell": {"a": 4.796, "c": 8.574}, "sites": [["Rb", "2c", 0.25, 0.25, 0.349], ["Mn", "2a", 0.75, 0.25, 0], ["Bi", "2c", 0.25, 0.25, 0.8129]], "relaxed_in": "r²SCAN+rVV10", "starting_structure": "a calculated one from the Materials Project"}, "values": {"band_gap_eV": 1.09, "gap_type": "direct", "least_direct_gap_eV": 1.09, "band_gap_with_spin_orbit_eV": null}, "ground_state": {"method": "r²SCAN+rVV10", "program": "dft", "energy_above_hull_meV_per_atom": 0, "band_gap_eV": 0.83, "band_gap_with_spin_orbit_eV": 0.53, "magnetic_order": "antiferromagnetic"}, "run_times": {"this_property": ["HSE06 single point with band energies (12 atoms, 18 k-points, bands at 3 k-points, spin-polarised): 31 s on 16 vCPUs (AMD EPYC).", "HSE06 single point (12 atoms, 18 k-points, spin-polarised): 22 s on 16 vCPUs (AMD EPYC).", "Together these used 14 vCPU-minutes."]}}